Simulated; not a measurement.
{"film": "amorphous In–W oxide (In:W = 14:1)", "defect": "one added H", "series": "Added H atoms in amorphous In–W oxide (In:W = 14:1), from site to site", "method": "Plane-wave PAW DFT in our DFT code, at the one k-point (¼, ¼, ¼) and at the film's own fixed lattice. r²SCAN found the structures, with the middle of a smooth cutoff at 330 eV in the searches and then at 540 eV. HSE06, DD-PBE0 and HISS are single points at those structures, at 510 eV. DD-PBE0 has 1/ε∞ = 0.24 of exact exchange, by the film's calculated ε∞, and HISS is a double range-separated hybrid. An even number of electrons was relaxed without spin, and then tested for a lower magnetic state in r²SCAN, but in the hybrids' single points only at saddles with a narrow gap, and where W has about a fifth or more of r²SCAN's highest filled level. \"HSE06, relaxed\" is no single point, but has each structure converged again in HSE06. At each charge DFT relaxed starting structures about the site, and for a full shell that stayed there a learned potential proposed more. The lowest form at the site was taken, which needn't be the lowest in the cell. Where hops were searched, it then settled, step by step, into any lower minimum that it reaches with its electrons kept, either over less than 0.2 eV or, if that minimum is no hop away, by a way no higher than its lowest hop. Values are for the settled form unless they say otherwise. No search was made for single electrons on one or two W ions, which r²SCAN may not hold. H was searched throughout one sphere, of radius 3.5 Å about an O, so its forms lie at different places. At +1 it's a hydroxyl. At −1 it was searched as H⁻ on metal, and separately as a hydroxyl beside two electrons that metals trap within 4.2 Å of the H, and a level takes the lower of those in each method unless it says otherwise. That second search mostly began by drawing two metals together as the O between them made way, or by making room for a lone pair on any Sn, Sb or Ge. It had no learned potential, hops or settling, so how fast its form arises is unknown, and charge 0 wasn't started from it. A formation energy has the Fermi level at the conduction edge, counts O from ½O₂ and H from ½H₂ at rest, and has Kumagai and Oba's correction for a charge's images. A level (q/q′) is the Fermi level at which those charges tie. Levels are counted from the same method's conduction edge in the perfect cell, with its atoms at rest, so a negative one is in the gap and a positive one in the band. That edge is at Γ, from a 2×2×2 mesh. Electrons that spread over more than a quarter of the atoms are the band's, and give no value. Atoms' shares and charges, lengths and harmonic wavenumbers are r²SCAN's. A free energy adds the ideal gas and three modes for each atom that comes or goes, and no other change in the film's vibrations or edges. To see whether the glass itself had relaxed, each full shell's form was undone, with any missing O put back in the best of up to 25 holes. A form one hop away wasn't, and may include such a gain. It's the end of one of the lowest few hops, and others may end lower. A metal counts as bonded to O and to H within 2.65 and 2.45 Å for In and 2.55 and 2.25 Å for W. A bond to O is broken or made if it passes that by 0.15 Å on both sides. Coordinates are in Å from the O, the vacant site, the H or the middle of two H.", "film's_making": "The film is modelled by 6 cubic and periodic cells of 156 atoms, with no surface and no hydrogen of their own. They're fully oxidised (In at +3, W at +6), so no cation dopes them, and they have no carriers. A learned potential cooled each from a melt, at 30 K/ps from 1,900 to 700 K, at no pressure. Its cations began mixed at random, and cells so small can't show whether they would separate. 1 more of this film's cells was dropped for beginning to crystallise. r²SCAN relaxed the cells to zero pressure, though a cube keeps a shear stress, mostly of 1 to 2 GPa, and aged them: it put a vacancy (neutral, and +2) or a proton at each O, or a hydride beside each metal atom, relaxed, undid that and relaxed again, and kept forms that were over 0.04 eV lower with no O–O or metal–metal bond. A wider search can still find lower ones. A sputtered or ALD film isn't made so, and its structure may differ.", "known_errors": "A random sample of defects was repeated, across some tens of amorphous oxides of In or Sn with various other cations. At the same structures, 34 r²SCAN levels differed in VASP by 0.03 eV, and 70 formation energies by 0.05 (root mean squares; 2 and 4% of the gap). From each method's conduction edge, 136 levels lay on average 0.53 eV higher in r²SCAN than in the RPA with G₀W₀'s edge, and 0.38 higher in HSE06 (20 and 14% of G₀W₀'s gap). DD-PBE0's and HISS's differed from the RPA's by 2 and 4% of it (root mean squares), though their gaps are 19 and 23% wider. None of those was a one-electron level, or that of a hydroxyl's own search. At 16 sites in ten oxides with other cations than In, Ga and Zn, about 50% more starts were added to r²SCAN's search for a hydroxyl at −1. Fourteen kept their energy within 0.05 eV. One came out 0.09 eV higher, and one 0.74 lower, which lowers its level by about a third of r²SCAN's gap. The following tests are of the same methods in amorphous In–Ga–Zn oxides. At 34 sites r²SCAN's search was repeated with twice the effort and another seed. Of their 60 forms, 49 kept their energy within 0.05 eV. Seven came out lower, by up to 0.4 eV (about 30% of r²SCAN's gap), and four higher, by up to 0.75. Forms in five compositions were relaxed again in cells eight times as large, in r²SCAN at the lower cutoff and with no new search. Some bare vacancies then gave their electrons to the band, and fell by 0.4 to 1.5 eV (30% of r²SCAN's gap or more), so the small cell can hold forms that a film wouldn't. They were all three neutral ones whose filled level lay within 0.3 eV of the conduction edge, three of 13 from there to 0.7, and seven of nine at +1 within 0.6, but none of 13 deeper forms. With electrons kept at the defect, 39 levels moved by 0.05 eV (root mean square; 4% of that gap), and 81 formation energies by 0.06, but 20 others, in which more than five atoms move over 0.5 Å, by 0.18 (15%). Those tests were made before the hydroxyl was searched at −1. With about twice the starts its energy stayed within 0.05 eV at 17 of 24 sites, fell at six, by up to 0.3 eV (about 25% of r²SCAN's gap), and rose at one, by 0.4. A site then also starts from the whole cell's other minima, which lowered about one in eight, by a median of 0.3 eV and up to 1.2. Others may be missed by as much. In cells eight times as large, 20 forms with two electrons trapped beside one H were relaxed again too. Five of the nine whose filled level lay over r²SCAN's conduction edge or within 0.3 eV of it gave them to the band, but none of 11 deeper ones. With their electrons kept, their levels moved by 0.05 eV (root mean square; 3% of r²SCAN's gap). With the hydroxyl, 13 r²SCAN levels differed in VASP by 0.02 eV (2% of the gap), and 11 lay on average 0.57 eV over the RPA's, HSE06's 0.36 over, DD-PBE0's 0.04 under and HISS's 0.06 over (19, 12, 1 and 2% of G₀W₀'s gap). The correction for images puts its whole charge at the H, which by a model of two point charges lowers its level by about 0.02 eV.", "lab_check": "Nothing that this method gives for defects in this film has been checked against measurements. Against six measured amorphous oxides with Sn or Mg, HSE06's gaps were on average 31% too narrow, and HISS's and DD-PBE0's 12 and 15% off (root mean squares). What follows is of the same method in oxides of In, Ga and Zn alone. We found no measured thermodynamic level or formation energy of this defect in an amorphous film, so those and their trends with composition are unchecked. r²SCAN and HSE06 make H a shallow donor in crystalline ZnO, In₂O₃ and β-Ga₂O₃, as H or muonium is observed to be, while DD-PBE0 and HISS put its (+1/−1) level 0.3 eV under β-Ga₂O₃'s conduction edge. In dense amorphous InGaZnO₄ each method makes the lowest H⁺ stabler than the lowest H⁻ up to the conduction edge, in all eight cells, and in HSE06 no neutral atom was stable at any of 58 sites, as measured carriers and muons imply. A hydroxyl beside two trapped electrons, which was searched after that check, is stabler than the cell's lowest H⁺ at the edge in one of them in DD-PBE0 and HISS, and in none in r²SCAN or HSE06. With no bar set, H⁻'s filled level there (at the 50 or so sites where it stood out from the valence band) was on average 27% shallower in HSE06 than a measured state that grows with H but may be OH's, and 3 to 6% deeper in HISS and DD-PBE0. Five of hydrogen's harmonic wavenumbers in crystalline ZnO and In₂O₃ were 5.3% from measured ones in r²SCAN (root mean square, with the stretches' anharmonicity taken out), which just misses our bar of 5%. HSE06's gap of amorphous InGaZnO₄ is 21% under measured ones, and DD-PBE0's and HISS's are 8 to 9% over.", "cell": {"atoms": "In56 W4 O96", "side_Å": 12.7, "film's_density_g/cm³": 7.04}, "site": "cell 4, site 98, an O that was chosen at random, apart from its cell's others", "cell's_gap_eV": {"r²SCAN": 1.31, "HSE06": 2.3, "DD-PBE0": 2.9, "HISS": 3.25, "HSE06, relaxed": 2.4}, "calculated_static_permittivity_in_the_correction": 18.3, "charges": [{"charge": "+1", "starting_structures": "56, of which 16 went to another place or bonding", "hydrogen_is": "a hydroxyl", "hydrogen": [{"nearest_O_Å": 0.973, "next_O_Å": 2.04, "between_those_O_Å": 2.66, "nearest_O's_metals": "In at 2.22 Å (5 O), In at 2.24 Å (6 O), In at 2.26 Å (6 O)", "Bader_charge_e": 0.58}], "from_the_chosen_site_Å": 3.07, "film's_change": {"furthest_move": "In by 1.13 Å", "move_over_0.5_Å": "3 In and 2 O", "bonds_broken": "7 In–O", "bonds_made": "5 In–O"}, "atoms_within_3.5_Å_xyz": "H 0.00 0.00 0.00; O -0.12 -0.77 -0.58; O 1.87 0.66 0.46; In 2.02 -0.80 -1.14; In -1.87 -1.74 0.48; O -1.05 1.81 1.58; O -0.82 -1.00 2.31; O -1.01 1.85 -1.69; In 1.51 -0.58 2.17; In -1.47 -0.29 -2.30; In 0.98 2.45 -0.88; O -2.85 -0.12 -0.66; In -2.48 1.79 0.10; O 1.90 -2.32 1.04; O 2.03 1.19 -2.20", "H's_wavenumbers_cm⁻¹": [3587, 918, 805], "formation_energy_eV": {"r²SCAN": -0.52, "HSE06": -0.35, "DD-PBE0": -0.08, "HISS": 0.08, "HSE06, relaxed": -0.37}, "of_which_the_images'_correction_in_r²SCAN_eV": 0.06, "a_lower_form_one_hop_away": {"hop": "the proton moves to another O", "barrier_in_r²SCAN_eV": 0.37, "formation_energy_eV": {"r²SCAN": -0.79, "HSE06": -0.61, "DD-PBE0": -0.34, "HISS": -0.19, "HSE06, relaxed": -0.63}}, "to_add_for_a_free_energy_eV": {"for its H, against 0.05 bar of H₂": {"100 °C": 0.45}}}, {"charge": "0", "searched_without": "any start from the hydroxyl beside trapped electrons, which with one electron may be a form too, and the lowest", "starting_structures": "2, of which 2 gave electrons to the conduction band", "no_form": "r²SCAN found none here, and the hybrids weren't tried."}, {"charge": "−1", "searched_as": "H⁻ on metal", "starting_structures": "45, of which 8 went to another place or bonding and 15 gave electrons to the conduction band", "hydrogen_is": "H on metal", "hydrogen": [{"nearest_O_Å": 2.432, "its_metals": "In at 1.79 Å (5 O), In at 2.20 Å (5 O), In at 2.43 Å (5 O)", "Bader_charge_e": -0.42}], "from_the_chosen_site_Å": 3.47, "film's_change": {"furthest_move": "O by 0.98 Å", "move_over_0.5_Å": "2 O", "bonds_broken": "3 In–O", "bonds_made": "2 In–O"}, "atoms_within_3.5_Å_xyz": "H 0.00 0.00 0.00; In 1.15 1.35 -0.20; In 0.95 -1.98 -0.02; In -2.26 -0.43 0.79; O -0.99 -2.07 0.82; O -1.42 1.39 1.46; O 2.50 -0.40 -0.38; O -1.66 -0.47 -2.04; O 1.01 0.96 -2.50; O 1.23 -1.73 2.11; O 0.02 3.02 -1.07; O 1.09 -1.87 -2.37; O 1.75 2.22 1.74; In -1.99 2.73 0.02", "H's_wavenumbers_cm⁻¹": [1596, 833, 563], "highest_filled_Kohn–Sham_level_with_over_8%_on_H,_where_near_or_over_the_valence_edge_eV": {"r²SCAN": -1.17, "HSE06": -1.95, "DD-PBE0": -2.55, "HISS": -2.73, "HSE06, relaxed": -2.01}, "formation_energy_eV": {"r²SCAN": 1.57, "HSE06": 1.43, "DD-PBE0": 1.15, "HISS": 1.0, "HSE06, relaxed": 1.38}, "of_which_the_images'_correction_in_r²SCAN_eV": 0.06, "to_add_for_a_free_energy_eV": {"for its H, against 0.05 bar of H₂": {"100 °C": 0.3}}}, {"charge": "−1", "searched_as": "a hydroxyl beside two trapped electrons", "starting_structures": "94, of which 21 went to another place or bonding, 51 gave electrons to the conduction band and 3 trapped their charge elsewhere in the film", "hydrogen_is": "a hydroxyl", "hydrogen": [{"nearest_O_Å": 0.969, "next_O_Å": 2.32, "between_those_O_Å": 2.75, "nearest_O's_metals": "In at 2.24 Å (6 O), In at 2.34 Å (6 O), In at 2.49 Å (6 O), In at 2.63 Å (6 O)", "Bader_charge_e": 0.59}], "trapped_electrons": {"of_the_highest_filled_level": "In with 4 O has 33% (and gains 0.84 e)"}, "from_the_chosen_site_Å": 1.15, "film's_change": {"furthest_move": "In by 2.31 Å", "move_over_0.5_Å": "2 In and 1 O", "bonds_broken": "7 In–O", "bonds_made": "5 In–O"}, "atoms_within_3.5_Å_xyz": "H 0.00 0.00 0.00; O -0.11 -0.82 -0.50; O -1.11 -0.31 2.01; O -1.57 1.54 -0.82; In 1.45 -1.10 -2.09; In -1.71 -0.01 -2.23; In 0.97 -2.61 0.55; O 1.92 0.95 -1.86; In -2.27 -1.57 0.80; O 2.02 0.87 1.90; O 2.66 -1.53 -0.32; In 0.73 2.85 1.45; In 0.53 -0.05 3.25; O -2.44 -1.83 -1.36", "H's_wavenumbers_cm⁻¹": [3695, 790, 713], "trapped_electrons'_Kohn–Sham_level_eV": {"r²SCAN": 0.18, "HSE06": -0.12, "DD-PBE0": -0.68, "HISS": -0.36, "HSE06, relaxed": -0.44}, "formation_energy_eV": {"r²SCAN": 0.61, "HSE06": 0.59, "DD-PBE0": 0.32, "HISS": 0.57, "HSE06, relaxed": 0.51}, "of_which_the_images'_correction_in_r²SCAN_eV": 0.08, "to_add_for_a_free_energy_eV": {"for its H, against 0.05 bar of H₂": {"100 °C": 0.44}}, "relaxed_at_+1,_in_r²SCAN_at_the_lower_cutoff": {"over_the_form_given_at_+1_eV": 0.54, "film's_furthest_atom_from_its_first_place_Å": 2.56}}], "level_(+1/−1)_from_the_conduction_edge_eV": {"r²SCAN": 0.56, "HSE06": 0.47, "DD-PBE0": 0.2, "HISS": 0.25, "HSE06, relaxed": 0.44}, "that_level_with_each_form_at_−1_eV": {"searched as H⁻ on metal": {"r²SCAN": 1.04, "HSE06": 0.89, "DD-PBE0": 0.62, "HISS": 0.46, "HSE06, relaxed": 0.87}, "searched as a hydroxyl beside two trapped electrons": {"r²SCAN": 0.56, "HSE06": 0.47, "DD-PBE0": 0.2, "HISS": 0.25, "HSE06, relaxed": 0.44}}, "that_level_with_the_lower_forms_one_hop_away_eV": {"r²SCAN": 0.7, "HSE06": 0.6, "DD-PBE0": 0.33, "HISS": 0.38, "HSE06, relaxed": 0.57}, "stable_charge_at_the_conduction_edge,_before_any_hop": {"r²SCAN": "+1", "HSE06": "+1", "DD-PBE0": "+1", "HISS": "+1", "HSE06, relaxed": "+1"}, "those_methods_agree_on_it": true, "repeats": [{"method": "Exact exchange with RPA correlation in our DFT code, on r²SCAN's orbitals, with a screening cutoff of 200 eV and at the same k-point and structures. The program warns of so coarse a mesh, but in one InGaZnO₄ cell a 2×2×2 one moved a level and two barriers by under 0.01 eV (about 1% of a barrier). The gap and the edge are G₀W₀'s, on r²SCAN, with a 2×2×2 mesh and a screening cutoff of 100 eV, and the images' correction is r²SCAN's.", "cell's_gap_eV": 2.48, "level_(+1/−1)_with_the_first_form_at_−1,_from_the_conduction_edge_eV": 0.5}], "notes": ["At charge +1, the film doesn't go back once the defect is undone, but in r²SCAN stays 0.08 eV over where it began.", "In the second form at −1, in r²SCAN and HSE06, the highest filled level lies over the conduction edge or within 0.3 eV of it, so in a larger cell the band may take its electrons.", "In the second form at −1, the film doesn't go back once the defect is undone, but in r²SCAN stays 2.00 eV over where it began."], "note_on_the_runs": "A run of rough relaxations has up to four, with the time of all and the steps of the longest.", "run_times": ["rough r²SCAN relaxations of a search, in our DFT code, 59 runs (156 to 157 atoms): 57 to 2,315 s each on 4 vCPUs (AMD EPYC, Intel Xeon).", "relaxations with a learned potential, and not DFT, 2 runs (157 atoms): 6 to 8 s each on one shared H100.", "r²SCAN relaxation and single point, in our DFT code, 6 runs (156 to 157 atoms): 194 to 911 s each on 8 vCPUs (AMD EPYC, Intel Xeon).", "single points in HSE06, DD-PBE0, HISS, with the search for lower states, in our DFT code, 4 runs (156 to 157 atoms): 39 to 52 s each on one H100.", "HSE06 relaxation and single point, in our DFT code, 4 runs (156 to 157 atoms): 26 to 46 s each on one H100.", "r²SCAN force constants by finite differences, in our DFT code, 3 runs (157 atoms): 364 to 689 s each on 8 vCPUs (AMD EPYC, Intel Xeon).", "the molecule H₂ in each method, in our DFT code (2 atoms): 312 s on 8 vCPUs (Intel Xeon).", "single point with r²SCAN, then GW, in our DFT code (156 atoms): 39 s on one H100.", "single point with r²SCAN, then the RPA, in our DFT code, 2 runs (157 atoms): 86 to 87 s each on one H100.", "single points in r²SCAN, HSE06, DD-PBE0, HISS, with the search for lower states, in our DFT code (156 atoms): 114 s on one H100.", "single points in HSE06, with the search for lower states, in our DFT code (156 atoms): 34 s on one H100."]}